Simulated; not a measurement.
{"formula": "Ca2ZrSe4", "space_group": "Pbam", "property": "lattice thermal conductivity", "of": {"temperature_K": 300}, "method": {"name": "the phonons' Boltzmann equation with three-phonon, four-phonon and isotope scattering, and wave-like tunnelling between branches, on forces from r²SCAN+rVV10", "program": "The DFT code, phono3py 4.13 and FourPhonon 1.3, with our own scripts for the force constants", "known_error": "In our test of r²SCAN near 300 K on 7 crystals with such strongly damped phonons, it was typically a factor of 1.4 from the measured value, and mostly too low."}, "notes": ["The crystal is taken as perfectly ordered, and any mixing of its elements on one kind of site, as in a solid solution, would usually lower the conductivity, and greatly if their masses differ widely.", "The conductivity is a mean over directions, for the perfect lattice as it is at 0 K, whether or not that survives to this temperature.", "The force constants were fitted to the forces in 100 randomly displaced supercells, with Born charges found by perturbation theory with r²SCAN.", "The strongest bonds set the cubic forces' share, which says little of a loosely held atom.", "The carriers' medians are weighted by the heat that each mode carries, and that of the free path needn't be the product of the other two. These medians follow whichever modes still carry the heat, so more scattering can raise them.", "The carriers' speed along a direction is only its part that way, and the figures that name no direction are of the mean.", "Branches are counted from the lowest at each wavevector.", "The phonons' mesh has 525 wavevectors, and a listed mode's share of the heat is that of all its equivalent wavevectors together. The modes nearest Γ also stand for the longer waves that the mesh misses, so their shares, and those of the lowest frequencies, depend on the mesh. The four-phonon rates are sampled at random, so the lifetime and share of a mode that is scattered mostly that way can be far off.", "Tunnelling between branches is in the conductivity, and is left out of the shares of the heat and of the medians.", "An element's sites are numbered in the order in which the structure lists them.", "Wavevectors q are in the reciprocal axes of the conventional cell.", "The remaining notes are on the crystal's structure and ground state.", "The gap in r²SCAN+rVV10 is typically 20 to 30% too narrow, by our tests."], "caution": "Some of these results are doubtful; see the notes after them.", "values": {"conductivity_W_per_m_K": 1.5, "conductivity_by_axis_W_per_m_K": {"a": 1.2, "b": 0.89, "c": 2.5}, "isotopically_pure_conductivity_W_per_m_K": 1.6, "conductivity_in_100_nm_grains_W_per_m_K": 1.3, "conductivity_by_axis_within_one_100_nm_grain_W_per_m_K": {"a": 1.1, "b": 0.76, "c": 2.0}, "frequency_below_which_heat_is_carried_in_100_nm_grains_cm-1": {"50%": 59, "90%": 171}, "percent_of_heat_by_the_lowest_three_branches_in_100_nm_grains": 40, "lattice_thermal_diffusivity_mm2_per_s": 1.0, "isochoric_heat_capacity_MJ_per_m3_K": 1.54, "heat_carriers": {"median_free_path_nm": 7.0, "median_speed_km_per_s": 2.1, "median_lifetime_ps": 3.4, "percent_of_heat_capacity_that_carries_half_the_heat": 1.7}, "heat_carriers_along_the_best_direction": {"median_speed_km_per_s": 1.8, "median_lifetime_ps": 3.6, "percent_of_heat_capacity_that_carries_half_the_heat": 0.97}, "heat_carriers_along_the_worst_direction": {"median_speed_km_per_s": 1.5, "median_lifetime_ps": 4.2, "percent_of_heat_capacity_that_carries_half_the_heat": 0.54}, "frequency_below_which_heat_is_carried_cm-1": {"50%": 49, "90%": 149}, "percent_of_heat_by_frequency_cm-1": {"0 to 25": 22, "25 to 50": 29, "50 to 75": 18, "75 to 100": 11, "100 to 125": 7, "125 to 150": 4, "150 to 175": 2, "175 to 200": 2, "200 to 225": 3, "over 225": 3}, "percent_of_heat_by_branch": {"1": 17, "2": 21, "3": 13, "4": 7, "5": 5, "6": 5, "7 to 42": 33}, "modes_that_carry_the_most_heat": [{"branch": 2, "at": "q = (0, 0, 1/15)", "equivalent_wavevectors": 2, "frequency_cm-1": 15, "speed_km_per_s": 2.7, "lifetime_ps": 140, "percent_of_heat": 6.3}, {"branch": 3, "at": "q = (0, 0, 1/15)", "equivalent_wavevectors": 2, "frequency_cm-1": 26, "speed_km_per_s": 4.7, "lifetime_ps": 18, "percent_of_heat": 2.5}, {"branch": 3, "at": "q = (0, 1/5, 1/15)", "equivalent_wavevectors": 4, "frequency_cm-1": 36, "speed_km_per_s": 4.5, "lifetime_ps": 9.7, "percent_of_heat": 2.1}, {"branch": 2, "at": "q = (1/7, 0, 1/15)", "equivalent_wavevectors": 4, "frequency_cm-1": 23, "speed_km_per_s": 2.5, "lifetime_ps": 25, "percent_of_heat": 1.9}, {"branch": 2, "at": "q = (1/7, 1/5, 1/15)", "equivalent_wavevectors": 8, "frequency_cm-1": 27, "speed_km_per_s": 2.5, "lifetime_ps": 13, "percent_of_heat": 1.7}, {"branch": 1, "at": "q = (1/7, 0, 1/15)", "equivalent_wavevectors": 4, "frequency_cm-1": 22, "speed_km_per_s": 2.5, "lifetime_ps": 22, "percent_of_heat": 1.6}, {"branch": 1, "at": "q = (1/7, 1/5, 1/15)", "equivalent_wavevectors": 8, "frequency_cm-1": 21, "speed_km_per_s": 2.2, "lifetime_ps": 14, "percent_of_heat": 1.5}, {"branch": 1, "at": "q = (0, 0, 1/15)", "equivalent_wavevectors": 2, "frequency_cm-1": 14, "speed_km_per_s": 2.5, "lifetime_ps": 37, "percent_of_heat": 1.5}], "heat_capacity_weighted_anharmonic_linewidth_percent_of_frequency": 5.8, "cubic_forces_at_classical_thermal_displacements_percent_of_harmonic": 20, "four_phonon_percent_of_heat_carrying_phonons_scattering": 18, "tunnelling_percent_of_conductivity": 20}, "structure": {"cell": {"a": 7.302, "b": 12.232, "c": 4.029}, "sites": [["Ca", "4g", 0.0992, 0.3171, 0], ["Zr", "2b", 0, 0, 0.5], ["Se", "4g", 0.2413, 0.046, 0], ["Se", "4h", 0.118, 0.794, 0.5]], "relaxed_in": "r²SCAN+rVV10", "starting_structure": "a calculated one from the Alexandria database"}, "ground_state": {"method": "r²SCAN+rVV10", "program": "dft", "energy_above_hull_meV_per_atom": 53, "magnetic_order": "none"}, "notes_on_the_results": {"notes": ["The conductivity would be 22% higher without four-phonon scattering, and 2% lower in the relaxation-time approximation.", "Our own correction for the longest sound waves, which phono3py's mesh samples poorly, gives 9% of the conductivity.", "The grains' walls are taken to scatter every phonon. The conductivity in grains includes 0.30 W/(m K) of tunnelling, which was calculated again with the walls' scattering added to the modes' widths. The values by axis within one grain include tunnelling.", "Tunnelling isn't calculated again for the mean values without four-phonon scattering and with one isotope of each element, but is held at 0.30 W/(m K).", "By the fitted force constants, the lowest optical mode at Γ is 31 cm⁻¹, moving the atoms mostly along c, with 83% of its kinetic energy on Zr and 17% on Se (17% on Se1); and the lowest mode of the waves that double the cell, at q = (1/2, 1/2, 0), is 24 cm⁻¹, moving the atoms mostly along c, with 86% of its kinetic energy on Zr and 14% on Se (14% on Se1). Under 40 cm⁻¹ the fit can be off by tens of cm⁻¹, and can hide a weak instability. A mode can be low because its atoms are heavy, so these shares needn't show which atom is held most loosely.", "At 300 K its phonons are strongly damped. Heat then also shifts their frequencies, which is left out, and can change the value by a third or more.", "A separate calculation of its harmonic spectrum, by frozen waves, found no imaginary mode at its own wavevectors."]}, "run_times": {"this_property": ["Drawing of randomly displaced supercells: 1 s on 4 vCPUs (AMD EPYC).", "r²SCAN+rVV10 single point, 104 runs: from 11 s (42 atoms, 2×2×2 k-mesh) to 59 s (70 atoms, 16 k-points) on 16 vCPUs (AMD EPYC), summing to 41 min.", "r²SCAN DFPT permittivity and Born charges with their ground state (14 atoms, 72 k-points, further k-points of its own for the field's response): 98 s on 16 vCPUs (AMD EPYC).", "phono3py and FourPhonon, phonon Boltzmann transport with three-phonon scattering and randomly sampled four-phonon processes, after a fit of force constants to given forces (14 atoms, 525 three-phonon q-points): 4.0 min on 16 vCPUs (AMD EPYC).", "Together these used 12 vCPU-hours."]}}